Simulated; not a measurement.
{"formula": "BaNiPdZn", "space_group": "R3m", "property": "relaxed structure and formation energy", "method": {"name": "r²SCAN", "program": "dft", "known_error": "On alloys and other crystals with few anions or none in our tests, it missed measured formation enthalpies by 0.05 eV per atom and volumes by 1.5% on average. Its competing phases and elements may have used any of our builds. Put on one zero, their energies agreed within 0.13 meV per atom in nine of ten, but about one magnetic run in fifty ended in another state."}, "notes": ["A learned potential took the relaxation's first steps, and DFT finished it. No distortion of lower symmetry was looked for, except any that an order of spins or orbitals brings, so the crystal may be unstable against one.", "The hull is built from a list of measured and predicted phases of these elements, in the same method. Most of those were relaxed by a learned potential and then loosely by DFT, which in a few left the potential's cell as it was.", "In our tests the cohesive energies of 22 transition metals missed by 0.4 eV per atom on average, and a compound carries its elements' errors in proportion.", "The states at the Fermi level are averaged over about 0.1 eV.", "Our list of phases has no other structure of this formula, so none was compared."], "structure": {"cell": {"a": 4.347, "c": 16.351}, "sites": [["Ba", "3a", 0, 0, 0], ["Ni", "3a", 0, 0, 0.1825], ["Pd", "3a", 0, 0, 0.8103], ["Zn", "3a", 0, 0, 0.5025]], "relaxed_in": "r²SCAN", "before_relaxation": {"source": "a calculated one from the Open Quantum Materials Database", "space_group": "R3m", "cell": {"a": 4.396, "c": 16.537}, "sites": [["Ba", "3a", 0, 0, 0], ["Ni", "3a", 0, 0, 0.1843], ["Pd", "3a", 0, 0, 0.809], ["Zn", "3a", 0, 0, 0.5034]]}}, "values": {"formation_energy_eV_per_atom": -0.35, "energy_above_hull_meV_per_atom": 71, "cohesive_energy_eV_per_atom": 3.42, "band_gap_eV": 0.0, "states_at_fermi_level_per_eV_per_atom": 0.52, "unenhanced_sommerfeld_coefficient_mJ_per_K2_per_mol_of_atoms": 1.22, "density_g_per_cm3": 6.85, "volume_Å3_per_atom": 22.3, "magnetic_order": "none", "dimensions_of_bonding": 3, "is_polar": true, "nearest_neighbours_Å": {"Ni–Zn": 2.52, "Pd–Zn": 2.54, "Ba–Ni": 2.98}, "neighbours": {"Ba": "4 Ni (1 at 2.98 and 3 at 3.52 Å), 4 Pd (1 at 3.10 and 3 at 3.44 Å) and 6 Zn (3 at 3.67 and 3 at 3.74 Å)", "Ni": "3 Zn at 2.52 Å, 3 Pd at 2.59 Å and 4 Ba (1 at 2.98 and 3 at 3.52 Å)", "Pd": "3 Zn at 2.54 Å, 3 Ni at 2.59 Å and 4 Ba (1 at 3.10 and 3 at 3.44 Å)", "Zn": "3 Ni at 2.52 Å, 3 Pd at 2.54 Å and 6 Ba (3 at 3.67 and 3 at 3.74 Å) [icosahedron]"}, "lowest_mixture_of_other_formulas": [{"formula": "BaPd", "space_group": "P6_3/mmc", "share_of_atoms": 0.5, "formation_energy_eV_per_atom": -0.589, "structure_is_from": "the Materials Project"}, {"formula": "NiZn", "space_group": "P4/mmm", "share_of_atoms": 0.5, "formation_energy_eV_per_atom": -0.254, "structure_is_from": "the Materials Project"}], "energy_above_that_mixture_meV_per_atom": 71}, "notes_on_the_results": {"notes": ["The formation energy is relative to bcc Ba, ferromagnetic fcc Ni, fcc Pd (ferromagnetic in r²SCAN, unlike the real metal; the moments lower that metal by about 10 meV per Pd atom) and hcp Zn.", "No lower state came from starting with parallel or opposed spins."]}, "run_times": {"relaxation_and_ground_state": ["The learned potential PET-OMat, first guess at the structure, which DFT may not use (4 atoms): 6 s on 4 vCPUs (AMD EPYC).", "r²SCAN single point, 7 runs: from 9 s (4 atoms, 432 k-points, light settings) to 56 s (8 atoms, 256 k-points, spin-polarised, light settings) on 4 vCPUs, summing to 2.5 min.", "r²SCAN single point, 2 runs (8 atoms, spin-polarised, light settings): 32 s (256 k-points) and 33 s (216 k-points) on 16 vCPUs (Intel Xeon).", "r²SCAN relaxation (4 atoms, 500 k-points, 5 steps): 23 s on 4 vCPUs (Intel Xeon).", "r²SCAN relaxation (4 atoms, 2,560 k-points, 4 steps): 27 s on 16 vCPUs (Intel Xeon).", "r²SCAN single point with band energies (4 atoms, 675 k-points, bands at 264 k-points): 37 s on 4 vCPUs (Intel Xeon).", "Together these used 39 vCPU-minutes."]}}